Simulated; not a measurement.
{"molecule": "MnO(OH)2", "what": "The cross section and rate for the ionisation of dihydroxooxomanganese by electrons, with its polarisability, in the gas", "formula": "H2MnO3", "ligands": {"OH": "hydroxo"}, "about": "Each species is calculated as one molecule in vacuum, in its lowest form found. Molecules are chosen to fill series, and some have never been made.", "series": ["The ions of MO(OH)2, in the gas", "The ions of Mn(O)X2, in the gas", "The ions of MnO(OH)ₙ, in the gas"], "method": {"structure": "The lowest form found of the neutral, a quartet, from starts that the learned potential OrbMol-v2 proposed. It was relaxed in ωB97X-D3(BJ), in PySCF.", "cross_section": "The binary-encounter-Bethe (BEB) model of Kim and Rudd (Phys. Rev. A 50, 3954), a formula with no fitted constant, on the binding and kinetic energies of Hartree–Fock orbitals from PySCF 2.15.1. Those are in def2-TZVP. The level with the largest share (59%) of the orbital that ωB97X-D3(BJ)'s ion lacks is moved to ωB97M-V's vertical ionisation energy, as is any that lies above that, and the others keep Hartree–Fock's energies, which are often too deep. The rates depend strongly on those levels, so they're rougher than the peak. It's the total over all the ions that a collision gives, but leaves out excitation followed by autoionisation. Orbitals of like energies are listed together. Atoms beyond Ne have that basis uncontracted, and SBKJC core potentials, after Huo and Kim (Chem. Phys. Lett. 319, 576). Ionisation from those cores is left out.", "on_G₀W₀'s_levels": "The same sum, on ωB97X-D3(BJ)'s orbitals in that basis, with their binding energies from PySCF's G₀W₀ (density-fitted, by analytic continuation), and with no level moved. Each estimates a band of the photoelectron spectrum, without spin–orbit coupling, though beyond about 20 eV a real band often breaks up into satellites. Levels that DFT puts deeper than 40 eV only keep DFT's energies, and are marked so. A level's make-up is Löwdin's, in the free atoms' orbitals. Each spin has levels of its own, which only roughly stand for the ion's multiplets.", "dipole_and_polarisability": "ωB97M-V without its VV10 term, in PySCF, with all electrons in x2c-TZVPPall and diffuse functions. The polarisability is the electronic part alone, from the dipole in small static fields."}, "checks_against_measurements": ["On 1 measured peak cross section of a transition metal's compound, BEB on Hartree–Fock's levels is off by 0.30 Å² (2.0%), but that is too few to judge. BEB on G₀W₀'s levels is off by 9.7%.", "The rates, and the cross sections away from the peak, aren't checked.", "On 23 measured first photoelectron bands of transition metals' compounds (mostly closed shells), G₀W₀ is off by a mean of 0.25 eV (2.6%) and at most 0.7 eV, which passes the limit of 5% that was set beforehand. Their deeper levels aren't checked.", "On 16 measured polarisabilities (of hydrides, halides, three metallocenes and OsO4), ωB97M-V is off by a mean of 0.31 Å³ (3.6%), which passes the limit of 6% that was set beforehand, as do its trends. It had no case like this one, so this counts as unchecked."], "doubts": ["Some of these results are doubtful; see the notes after them."], "vertical_ionisation_energy_eV": {"ωB97M-V": 10.28, "PBE0-D3(BJ)": 10.11, "r²SCAN-D4": 9.58, "B2GP-PLYP-D3(BJ)": 10.33, "CCSD(T)": 10.05}, "Hartree–Fock_orbitals_[binding_eV,kinetic_eV,electrons]": [[12.0, 73.1, 1], [12.3, 76.0, 1], [13.1, 59.2, 2], [13.2, 76.3, 1], [13.3, 56.5, 1], [13.7, 62.2, 1], [14.2, 89.2, 1], [14.4, 60.1, 1], [14.9, 81.3, 1, "moved to the ionisation energy"], [17.0, 90.4, 1], [17.2, 64.8, 1], [17.7, 56.7, 2], [18.2, 133.5, 1], [18.4, 94.5, 1], [18.9, 65.6, 1], [19.8, 135.0, 1], [20.0, 76.5, 1], [20.0, 149.1, 1], [20.8, 150.3, 1], [33.6, 84.7, 1], [35.0, 74.2, 4], [38.5, 89.5, 1], [63.9, 92.6, 2], [65.6, 90.8, 1], [76.7, 95.0, 3], [103.3, 50.7, 1], [113.6, 51.5, 1], [559.9, 794.5, 6]], "BEB_cross_section_Å²": {"12 eV": 0.0578, "15 eV": 0.514, "20 eV": 1.74, "30 eV": 4.02, "50 eV": 6.35, "70 eV": 7.25, "100 eV": 7.6, "200 eV": 6.82, "500 eV": 4.46, "1000 eV": 2.83}, "its_peak": {"eV": 104, "Å²": 7.61}, "BEB_rate_coefficient_for_Maxwellian_electrons_m³_per_s": {"kT = 2 eV": {"value": 7.3e-17, "with_the_methods'_highest_and_lowest_ionisation_energies": [7.2e-17, 8.8e-17]}, "kT = 3 eV": {"value": 7.7e-16, "with_the_methods'_highest_and_lowest_ionisation_energies": [7.7e-16, 8.5e-16]}, "kT = 5 eV": {"value": 6.3e-15, "with_the_methods'_highest_and_lowest_ionisation_energies": [6.3e-15, 6.6e-15]}, "kT = 10 eV": {"value": 3.9e-14, "with_the_methods'_highest_and_lowest_ionisation_energies": [3.9e-14, 4e-14]}}, "on_G₀W₀'s_levels": {"G₀W₀_levels_[binding_eV,kinetic_eV,electrons,make-up]": [[10.3, 120.0, 1, "70% O 2p, 28% Mn 3d"], [11.0, 96.1, 1, "82% O 2p"], [11.5, 95.0, 1, "60% O 2p, 29% Mn 3d"], [12.0, 65.6, 1, "94% O 2p"], [12.2, 58.0, 1, "98% O 2p"], [12.3, 65.3, 1, "95% O 2p"], [12.7, 63.9, 2, "92% O 2p"], [12.8, 72.0, 1, "77% O 2p, 22% Mn 3d"], [13.0, 102.9, 1, "56% O 2p, 36% Mn 3d"], [13.2, 66.9, 1, "87% O 2p"], [13.5, 68.1, 1, "82% O 2p"], [13.8, 120.2, 1, "49% Mn 3d, 42% O 2p"], [14.1, 88.2, 1, "67% O 2p, 28% Mn 3d"], [14.4, 128.0, 1, "68% Mn 3d, 31% O 2p"], [14.8, 105.4, 1, "50% O 2p, 44% Mn 3d"], [15.0, 129.5, 1, "69% Mn 3d, 30% O 2p"], [17.2, 56.1, 1, "74% O 2p"], [17.3, 65.8, 2, "68% O 2p"], [17.5, 76.4, 1, "59% O 2p, 27% Mn 3d"], [28.8, 87.1, 2, "87% O 2s"], [30.8, 75.3, 4, "76% O 2s"], [57.9, 93.3, 1, "100% Mn 3p", "DFT's"], [59.8, 92.2, 2, "98% Mn 3p", "DFT's"], [63.4, 94.3, 3, "99% Mn 3p", "DFT's"], [92.0, 50.6, 1, "98% Mn 3s", "DFT's"], [96.0, 51.2, 1, "98% Mn 3s", "DFT's"], [523.5, 793.9, 6, "100% O 1s", "DFT's"]], "BEB_cross_section_Å²": {"12 eV": 0.0785, "15 eV": 0.832, "20 eV": 2.57, "30 eV": 5.18, "50 eV": 7.81, "70 eV": 8.77, "100 eV": 9.11, "200 eV": 8.09, "500 eV": 5.24, "1000 eV": 3.32}, "its_peak": {"eV": 100, "Å²": 9.11}, "BEB_rate_coefficient_for_Maxwellian_electrons_m³_per_s": {"kT = 2 eV": 1.1e-16, "kT = 3 eV": 1.2e-15, "kT = 5 eV": 8.9e-15, "kT = 10 eV": 5.2e-14}, "agreement": "Its first level, at 10.26 eV, is within 1% of ωB97M-V's vertical ionisation energy. Its peak is 20% above that on Hartree–Fock's levels, and its rate at kT = 3 eV is 50% above theirs."}, "in_ωB97M-V": {"dipole_moment_D": 1.53, "mean_polarisability_Å³": 6.54}, "atoms_in_ωB97X-D3(BJ)_Å": "Mn 0.000 0.000 0.000; O -0.162 -1.544 0.166; O -0.181 1.032 1.415; H 0.174 0.787 2.274; O 0.410 0.649 -1.585; H 1.045 0.217 -2.163", "notes_on_the_results": {"doubts": ["In the reference determinant of CCSD(T), MnO(OH)2 is a mixture of spins (⟨S²⟩ is 4.18, against 3.75 for a pure quartet), which makes CCSD(T) and B2GP-PLYP-D3(BJ) less sure.", "In ωB97M-V, MnO(OH)2⁺ at the neutral's structure is a mixture of spins (⟨S²⟩ is 2.45, against 2.00 for a pure triplet), and no energy is corrected for that."]}, "run_times": ["ωB97X-D3(BJ) relaxations of a neutral species, with its vibrations, and its single points in four functionals and with spin–orbit coupling, and its ions at that structure, its Hartree–Fock orbitals and its dipole in small fields, in PySCF (6 atoms): 1,081 s on 4 vCPUs (AMD EPYC).", "ωB97X-D3(BJ) single points of a neutral and its cation, with the neutral's Hartree–Fock orbitals and G0W0 levels, in PySCF (6 atoms): 84 s on 4 vCPUs (AMD EPYC)."]}